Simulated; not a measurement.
{"formula": "Zr6Zn5Sn", "space_group": "Immm", "property": "Bader charges", "method": {"name": "r²SCAN, with Bader's analysis of the density", "program": "our DFT code", "known_error": "In our tests on over 100 crystals, our DFT code's and VASP's mean charges of an element differed by 0.01 e in the median, and by about 0.3 e at most, in perchlorates, where our DFT code's match a calculation with all the electrons."}, "notes": ["Sites are numbered by element in the order of the structure's list, and are given only where an element's atoms differ by 0.05 e or more.", "A Bader charge is not an oxidation state: in a salt it's usually smaller, and in an alloy it also counts how the atoms share the space.", "Our own script averages the atoms' charges, and gives any maximum of the density on a bond between two like atoms of a non-metal or metalloid to those atoms.", "Electrons between the atoms, as in an electride, count as an atom's unless the density has a maximum there.", "The values leave out spin–orbit coupling."], "structure": {"cell": {"a": 4.389, "b": 7.86, "c": 13.193}, "sites": [["Zr", "4g", 0, 0.236, 0], ["Zr", "8l", 0, 0.2562, 0.3317], ["Zn", "2b", 0, 0.5, 0.5], ["Zn", "4i", 0, 0, 0.1714], ["Zn", "4j", 0.5, 0, 0.3308], ["Sn", "2c", 0.5, 0.5, 0]], "relaxed_in": "r²SCAN", "starting_structure": "a calculated one from the Alexandria database"}, "values": {"mean_charges_e": {"Zr": 1.0, "Zn": -0.95, "Sn": -1.27}, "charges_of_unlike_sites_e": {"Zn1": -1.04, "Zn2": -0.99, "Zn3": -0.86}, "mean_basin_volumes_Å3": {"Zr": 17.0, "Zn": 19.7, "Sn": 26.9}}, "ground_state": {"method": "r²SCAN", "program": "our DFT code", "energy_above_hull_meV_per_atom": 76, "magnetic_order": "none"}, "run_times": {"this_property": ["Our DFT code, r²SCAN single point with Bader charges (12 atoms, 384 k-points, spin-polarised): 54 s on 16 vCPUs (AMD EPYC)."]}}